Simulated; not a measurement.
{"formula": "Sm11Ni4In9", "space_group": "Cmmm", "property": "electric field gradients and quadrupole couplings", "method": {"name": "r²SCAN", "program": "our DFT code", "known_error": "In our tests on 74 crystals, 83 quadrupole couplings of various elements lay typically 10% from the measured ones, and within 25% four times in five, though small ones can be far off."}, "notes": ["The gradients are for atoms at rest. Vzz is the tensor's principal value of largest size. A coupling is the size of eQVzz/h, for the isotope's tabulated quadrupole moment Q (Stone, IAEA, INDC(NDS)-0833, 2021). A site's number counts its element's sites in the structure's order.", "Spin–orbit coupling is left out, which can move the gradients at and beside In. In our tests it moved some heavy elements' by next to nothing, and Bi's in Bi₂Se₃ by over half.", "The gradient at Ni is less sure than the known error says. In our repeats of gradients over 0.3 × 10²¹ V/m² that passed our other checks, our DFT code's and VASP's sizes differed by over a quarter at 17 of 48 sites of Ni and 12 of 44 of Ir, against 4% of all others.", "In our tests on five metals of lanthanides with 4f in the core, each relaxed in both codes, our DFT code's and VASP's gradients at atoms other than the lanthanide and Pt differed by up to a quarter, and small ones and their asymmetries by more.", "Any hyperfine field from the 4f moments of Sm is left out.", "The remaining notes are on the crystal's structure and ground state.", "Sm is calculated as trivalent, with its 4f electrons held in the core, so their moment and levels are left out. Its PAW file is pslibrary's, regenerated with an added f projector that was set by agreement with VASP."], "caution": "Some of these results are doubtful; see the notes after them.", "structure": {"cell": {"a": 14.632, "b": 21.932, "c": 3.703}, "sites": [["Sm", "2a", 0, 0, 0], ["Sm", "4g", 0.3131, 0, 0], ["Sm", "4i", 0, 0.1617, 0], ["Sm", "4i", 0, 0.3747, 0], ["Sm", "8p", 0.2477, 0.169, 0], ["Ni", "8q", 0.1528, 0.3985, 0.5], ["In", "2c", 0.5, 0, 0.5], ["In", "8q", 0.1028, 0.2648, 0.5], ["In", "8q", 0.1502, 0.0699, 0.5]], "relaxed_in": "r²SCAN", "starting_structure": "a calculated one from the Materials Project"}, "values": {"sites": {"Sm1": {"Vzz_1e21_V_per_m2": null}, "Sm2": {"Vzz_1e21_V_per_m2": null}, "Sm3": {"Vzz_1e21_V_per_m2": null}, "Sm4": {"Vzz_1e21_V_per_m2": null}, "Sm5": {"Vzz_1e21_V_per_m2": null}, "Ni": {"Vzz_1e21_V_per_m2": 6.69, "asymmetry": 0.59, "isotope": "61Ni", "quadrupole_coupling_size_MHz": 26.2, "highest_NQR_line_MHz": 13.8}, "In1": {"Vzz_1e21_V_per_m2": 6.46, "asymmetry": 0.0, "Vzz_axis": "along c", "isotope": "115In", "quadrupole_coupling_size_MHz": 121, "highest_NQR_line_MHz": 20.1}, "In2": {"Vzz_1e21_V_per_m2": 7.09, "asymmetry": 0.81, "Vzz_axis": "along c", "isotope": "115In", "quadrupole_coupling_size_MHz": 132, "highest_NQR_line_MHz": 20.8}, "In3": {"Vzz_1e21_V_per_m2": -7.1, "asymmetry": 0.82, "Vzz_axis": "towards a neighbouring Ni", "isotope": "115In", "quadrupole_coupling_size_MHz": 133, "highest_NQR_line_MHz": 20.8}}}, "ground_state": {"method": "r²SCAN", "program": "our DFT code", "energy_above_hull_meV_per_atom": 0, "magnetic_order_without_4f_moments": "none"}, "notes_on_the_results": {"notes": ["In 10²¹ V/m², Vzz comes out as +10.9 (asymmetry 0.61) at Sm1, +5.75 (asymmetry 0.77) at Sm2, +3.86 (asymmetry 0.81) at Sm3, +6.23 (asymmetry 0.68) at Sm4 and −4.27 (asymmetry 0.57) at Sm5. That isn't given as a value, since the 4f electrons are frozen as a round shell, which leaves out their own gradient.", "By Löwdin's projections, In1's p orbital along the axis of Vzz holds 0.72 electrons, and the two across it 0.89 each on average; In2's p orbital along the axis of Vzz holds 0.72 electrons, and the two across it 0.82 each on average; In3's p orbital along the axis of Vzz holds 0.86 electrons, and the two across it 0.75 each on average. These counts move charge from anions to cations, so they compare only between sites with like neighbours, and to about 0.03 electron. In our tests an imbalance of under 0.2 electron followed the gradient poorly.", "At Ni, a coarser mesh of k-points may change the gradient by up to a quarter, or by 0.04 × 10²¹ V/m² where it is small.", "Where the asymmetry is near 1, Vzz's sign and axis say little."]}, "run_times": {"this_property": ["Our DFT code, r²SCAN single point with electric field gradients, 2 runs (24 atoms): 30 s (168 k-points) and 47 s (288 k-points) on 16 vCPUs (AMD EPYC).", "Our DFT code, r²SCAN single point (24 atoms, 168 k-points): 47 s on 16 vCPUs (AMD EPYC).", "Together these used 33 vCPU-minutes."]}}